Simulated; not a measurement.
{"formula": "K3Cr2UTe6", "space_group": "C2/m", "property": "effective masses", "method": {"name": "r²SCAN+rVV10 without spin–orbit coupling or phonons, as the bare bands' conductivity masses, averaged over each edge's carriers at 300 K", "program": "The DFT code and BoltzTraP2 26.3.1", "known_error": "Our tests don't cover masses that fail their checks, or that are from a gap under 0.1 eV."}, "notes": ["In reality an actinide's 5f bands are much changed by spin–orbit coupling and by correlation, which are left out, so the figures for any edge that is made of them are only a rough guide.", "The remaining notes are on the crystal's structure and ground state.", "A partly filled 5f shell has several states in r²SCAN, and a calculation can end in one that is up to 0.1 eV per atom above the lowest, with another gap and another ranking of the magnetic orders. In our tests, r²SCAN's volumes for metals with moments on uranium ran from 4% too small to 7% too large.", "r²SCAN+rVV10 can choose the wrong magnetic order, or give one to a crystal that really has none."], "caution": "Some of these results are doubtful; see the notes after them.", "values": {"electron_mass_mₑ": null, "hole_mass_mₑ": null}, "structure": {"cell": {"a": 7.346, "b": 12.715, "c": 8.479, "beta": 106.97}, "sites": [["K", "2a", 0, 0, 0], ["K", "4g", 0, 0.3427, 0], ["Cr", "4h", 0, 0.1673, 0.5], ["U", "2d", 0, 0.5, 0.5], ["Te", "4i", 0.2051, 0, 0.6945], ["Te", "8j", 0.2463, 0.3199, 0.6976]], "relaxed_in": "r²SCAN+rVV10", "starting_structure": "a calculated one from the Alexandria database"}, "ground_state": {"method": "r²SCAN+rVV10", "program": "dft", "energy_above_hull_meV_per_atom": 29, "magnetic_order": "ferromagnetic", "kind_of_order_is_decided_in_this_method": false}, "notes_on_the_results": {"notes": ["Carrier masses, by BoltzTraP2 on the DFT code's bands in r²SCAN+rVV10 without spin–orbit coupling, whose gap is 0.05 eV. They are averaged over the carriers in all of a band edge's valleys at 300 K, with one relaxation time. Below, k is in the reciprocal axes of the conventional cell. The figures in these notes are only a guide, and aren't given as values.", "Electrons, whose edge lies at the zone-boundary point k = (0.5, 0.5, 0): 0.62 mₑ along b, 0.73 at 6° from a and 4.84 at 6° from the normal to the ab plane, with a harmonic mean of 0.94. Their density-of-states mass, that of one band with both spins which would hold as many carriers as all their valleys do, is 1.53 mₑ. At the edge's own wavevector, the next band of its spin lies 0.33 eV higher. Among the states within 0.1 eV of the edge, that vertical distance falls to about 0.07 eV. The other spin's edge lies about 0.87 eV higher.", "Holes, whose edge lies at Γ: 0.83 mₑ at 3° from the normal to the ab plane, 1.73 at 3° from a and 2.17 along b, with a harmonic mean of 1.34. Their density-of-states mass, that of one band with both spins which would hold as many carriers as all their valleys do, is 1.04 mₑ. At the edge's own wavevector, the next band of its spin lies 0.64 eV lower. Among the states within 0.1 eV of the edge, that vertical distance falls to about 0.46 eV. The other spin's edge lies about 0.92 eV lower.", "With a gap under 0.1 eV the masses are unsure, since a slight error in the levels could close it, or change a light mass greatly.", "The remaining notes are on the crystal's structure and ground state.", "The ground state's moments on uranium are the spins alone, without the orbital moments that spin–orbit coupling brings. The real moments on uranium, and their order, may be quite different, and in many such metals they vanish.", "The magnetic order is undecided, since the lowest states are too close to rank with confidence.", "The gap depends on the order: in r²SCAN+rVV10 and on the same k-points, another state, with opposed spins and no net moment, has a gap of 0.23 eV.", "Calculated moments can open a gap as narrow as this crystal's in one that is really a metal, as r²SCAN's do in TaSe₂, though a real gap may also be wider."]}, "run_times": {"this_property": ["r²SCAN+rVV10 single point with band energies, 5 runs (12 atoms, 294 k-points, spin-polarised): from 79 s (bands at 55 k-points) to 1.9 min (bands at 320 k-points) on 16 vCPUs (Intel Xeon), summing to 8.3 min.", "BoltzTraP2, band interpolation and Boltzmann transport (12 atoms, 6 bands, 579 irreducible k-points): 9 s on 4 vCPUs (AMD EPYC).", "Together these used 2.2 vCPU-hours."]}}